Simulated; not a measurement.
{"formula": "CrSnRuO6", "space_group": "P4_2nm", "property": "Bader charges", "method": {"name": "r²SCAN+U (U = 1 eV on Cr), with Bader's analysis of the density", "program": "our DFT code", "known_error": "In our tests on over 100 crystals, our DFT code's and VASP's mean charges of an element differed by 0.01 e in the median, and by about 0.3 e at most, in perchlorates, where our DFT code's match a calculation with all the electrons."}, "notes": ["A Bader charge is not an oxidation state: in a salt it's usually smaller, and in an alloy it also counts how the atoms share the space.", "Our own script averages the atoms' charges, and gives any maximum of the density on a bond between two like atoms of a non-metal or metalloid to those atoms.", "The values leave out spin–orbit coupling.", "The remaining notes are on the crystal's structure and ground state.", "The magnetic orders were compared without spin–orbit coupling, which is strong on Ru, and can change which is lowest.", "r²SCAN+U can choose the wrong magnetic order, or give one to a crystal that really has none."], "caution": "The crystal's structure or ground state is in some doubt; see the notes after the results.", "structure": {"cell": {"a": 4.614, "c": 9.216}, "sites": [["Cr", "2a", 0, 0, 0], ["Sn", "2a", 0, 0, 0.3306], ["Ru", "2a", 0, 0, 0.6644], ["O", "4c", 0.1857, 0.1857, 0.8306], ["O", "4c", 0.1974, 0.1974, 0.506], ["O", "4c", 0.199, 0.199, 0.1598]], "relaxed_in": "r²SCAN+U (U = 1 eV on Cr)", "starting_structure": "a calculated one from the Alexandria database"}, "values": {"mean_charges_e": {"Cr": 1.96, "Sn": 2.61, "Ru": 2.17, "O": -1.12}, "mean_basin_volumes_Å3": {"Cr": 7.6, "Sn": 9.8, "Ru": 9.9, "O": 11.8}}, "ground_state": {"method": "r²SCAN+U", "program": "our DFT code", "energy_above_hull_meV_per_atom": 39, "magnetic_order": "ferrimagnetic"}, "notes_on_the_results": {"notes": ["The remaining notes are on the crystal's structure and ground state.", "The crystal has moments on Ru, which has no U, and in our tests on such compounds so narrow a gap in r²SCAN+U was typically a seventh of HSE06's."]}, "run_times": {"this_property": ["Our DFT code, r²SCAN+U single point with Bader charges (18 atoms, 486 k-points, spin-polarised): 53 s on 16 vCPUs (AMD EPYC)."]}}